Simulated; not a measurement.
{"formula": "Fe6RhPd", "space_group": "Cmmm", "property": "electric field gradients and quadrupole couplings", "method": {"name": "r²SCAN", "program": "our DFT code", "known_error": "In our tests on 74 crystals, none a known magnet or with a U, 83 quadrupole couplings lay typically 10% from the measured ones, but small ones can be far off, and in four salts with nearly degenerate d orbitals Fe's Mössbauer splittings were mostly 1.6 to 3 times too large."}, "notes": ["The gradients are for atoms at rest. Vzz is the tensor's principal value of largest size. A coupling is the size of eQVzz/h, for the isotope's tabulated quadrupole moment Q (Stone, IAEA, INDC(NDS)-0833, 2021). A site's number counts its element's sites in the structure's order.", "The gradient at Pd is what is left of large parts that cancel. In our repeats of gradients over 0.3 × 10²¹ V/m² that passed our other checks, our DFT code's and VASP's sizes differed by over a quarter at 3 of 36 sites of Pd and 12 of 55 of Pt.", "The gradients are those of the magnetic state, whose order, uneven filling of the orbitals or slight distortion can give a site a gradient or an asymmetry that the structure's symmetry forbids. Where it makes a site's atoms differ, the largest is given. An NQR line leaves out the hyperfine field of that order, which would split it.", "The remaining notes are on the crystal's structure and ground state.", "r²SCAN puts the magnetic metals Cr, Fe and Co too low in energy beside many of their compounds, so one that has been made can seem unstable, most of all where that element is among its competing phases.", "r²SCAN can give a metal moments that are too large, or that the real one lacks, and can choose the wrong order."], "caution": "Some of these results are doubtful; see the notes after them.", "structure": {"cell": {"a": 5.849, "b": 8.357, "c": 4.177}, "sites": [["Fe", "4e", 0.25, 0.25, 0], ["Fe", "4h", 0.2436, 0, 0.5], ["Fe", "4j", 0, 0.2515, 0.5], ["Rh", "2a", 0, 0, 0], ["Pd", "2b", 0.5, 0, 0]], "relaxed_in": "r²SCAN", "starting_structure": "a calculated one from the Alexandria database"}, "values": {"sites": {"Fe1": {"Vzz_1e21_V_per_m2": 2.51, "asymmetry": 0.83}, "Fe2": {"Vzz_1e21_V_per_m2": -2.26, "asymmetry": 0.93}, "Fe3": {"Vzz_1e21_V_per_m2": -1.59, "asymmetry": 0.08}, "Rh": {"Vzz_1e21_V_per_m2": 5.57, "asymmetry": 0.05}, "Pd": {"Vzz_1e21_V_per_m2": 1.63, "asymmetry": 0.26, "Vzz_axis": "along a", "isotope": "105Pd", "quadrupole_coupling_size_MHz": 26.0, "highest_NQR_line_MHz": 7.69}}}, "ground_state": {"method": "r²SCAN", "program": "our DFT code", "energy_above_hull_meV_per_atom": 47, "magnetic_order": "ferromagnetic"}, "notes_on_the_results": {"notes": ["By Löwdin's projections, Pd's d orbitals hold 9.26 electrons, and dxy + dx²−y² − (dxz + dyz)/2 − dz² is 0.00, with z along the axis of Vzz. These counts move charge from anions to cations, so they compare only between sites with like neighbours, and to about 0.03 electron. A positive imbalance makes Vzz more positive, but uneven p orbitals, which aren't counted, often outweigh it.", "At Fe1, Fe2, Fe3 and Rh, a coarser mesh of k-points may change the gradient by up to a quarter, or by 0.04 × 10²¹ V/m² where it is small.", "Where the asymmetry is near 1, Vzz's sign and axis say little.", "The remaining notes are on the crystal's structure and ground state.", "The ground state leaves out spin–orbit coupling, which is strong on Rh, and can change or remove the moments, and with them the order and any gap."]}, "run_times": {"this_property": ["Our DFT code, r²SCAN single point with electric field gradients, 2 runs (8 atoms, spin-polarised): 82 s (1,936 k-points) and 97 s (3,920 k-points) on 16 vCPUs.", "Our DFT code, r²SCAN single point (8 atoms, 864 k-points, spin-polarised): 54 s on 16 vCPUs (Intel Xeon).", "Together these used 62 vCPU-minutes."]}}